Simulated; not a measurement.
{"formula": "InAl2Sb3", "space_group": "Cc", "property": "lattice thermal conductivity", "of": {"temperature_K": 300}, "method": {"name": "the phonons' Boltzmann equation with three-phonon, four-phonon and isotope scattering, and wave-like tunnelling between branches, on forces from r²SCAN+rVV10", "program": "The DFT code, phono3py 4.13 and FourPhonon 1.3, with our own scripts for the force constants", "known_error": "In our test of r²SCAN near 300 K on 44 crystals that are bonded in three dimensions, it lay typically 13% above single crystals' measured values and 50% above polycrystals', and one in ten was off by a factor of 2."}, "notes": ["In and Al are ordered here on sites with like surroundings, over which a real sample may mix them at random. The conductivity is the ordered model's. Scattering by disorder is left out, so the disordered alloy's may be several times lower, above all where it mixes unlike masses.", "The conductivity is a mean over directions, for the perfect lattice as it is at 0 K, whether or not that survives to this temperature.", "The force constants were fitted to the forces in 142 randomly displaced supercells, with Born charges found by perturbation theory with r²SCAN.", "The strongest bonds set the cubic forces' share, which says little of a loosely held atom.", "The carriers' medians are weighted by the heat that each mode carries, and that of the free path needn't be the product of the other two. These medians follow whichever modes still carry the heat, so more scattering can raise them.", "Branches are counted from the lowest at each wavevector.", "The phonons' mesh has 810 wavevectors, and a listed mode's share of the heat is that of all its equivalent wavevectors together. The modes nearest Γ also stand for the longer waves that the mesh misses, so their shares, and those of the lowest frequencies, depend on the mesh.", "Tunnelling between branches is in the conductivity, and is left out of the shares of the heat and of the medians.", "The grains' walls are taken to scatter every phonon. The values by axis within one grain have the bulk crystal's tunnelling.", "An element's sites are numbered in the order in which the structure lists them.", "Wavevectors q are in the reciprocal axes of the conventional cell.", "The values leave out spin–orbit coupling.", "The remaining notes are on the crystal's structure and ground state.", "The gap in r²SCAN+rVV10 is typically 20 to 30% too narrow, by our tests.", "With spin–orbit coupling a gap in r²SCAN+rVV10 is usually too narrow, so it needn't be nearer the real one than the gap without."], "values": {"conductivity_W_per_m_K": 15, "conductivity_by_axis_W_per_m_K": {"a": 16, "b": 15, "c": 15}, "principal_conductivities_W_per_m_K": [15, 15, 17], "isotopically_pure_conductivity_W_per_m_K": 16, "conductivity_in_100_nm_grains_W_per_m_K": 4.7, "conductivity_by_axis_within_one_100_nm_grain_W_per_m_K": {"a": 4.9, "b": 4.1, "c": 4.8}, "frequency_below_which_heat_is_carried_in_100_nm_grains_cm-1": {"50%": 56, "90%": 114}, "percent_of_heat_by_the_lowest_three_branches_in_100_nm_grains": 41, "lattice_thermal_diffusivity_mm2_per_s": 12, "isochoric_heat_capacity_MJ_per_m3_K": 1.25, "heat_carriers": {"median_free_path_nm": 510, "median_speed_km_per_s": 2.2, "median_lifetime_ps": 230, "percent_of_heat_capacity_that_carries_half_the_heat": 0.54}, "frequency_below_which_heat_is_carried_cm-1": {"50%": 30, "90%": 79}, "percent_of_heat_by_frequency_cm-1": {"0 to 20": 20, "20 to 40": 50, "40 to 60": 13, "60 to 80": 8, "80 to 100": 4, "100 to 120": 3, "over 120": 3}, "percent_of_heat_by_branch": {"1": 30, "2": 26, "3": 20, "4": 3, "5": 2, "6": 1, "7 to 36": 18}, "modes_that_carry_the_most_heat": [{"branch": 3, "at": "q = (0, 1/5, 0)", "equivalent_wavevectors": 2, "frequency_cm-1": 22, "speed_km_per_s": 4.3, "lifetime_ps": 490, "percent_of_heat": 3.1}, {"branch": 3, "at": "q = (1/9, 0, 0)", "equivalent_wavevectors": 2, "frequency_cm-1": 24, "speed_km_per_s": 4.5, "lifetime_ps": 420, "percent_of_heat": 2.8}, {"branch": 3, "at": "q = (1/9, 1/5, 0)", "equivalent_wavevectors": 4, "frequency_cm-1": 30, "speed_km_per_s": 4.1, "lifetime_ps": 270, "percent_of_heat": 2.5}, {"branch": 3, "at": "q = (0, 0, 1/9)", "equivalent_wavevectors": 2, "frequency_cm-1": 24, "speed_km_per_s": 4.5, "lifetime_ps": 380, "percent_of_heat": 2.5}, {"branch": 3, "at": "q = (0, 1/5, 1/9)", "equivalent_wavevectors": 4, "frequency_cm-1": 30, "speed_km_per_s": 4.1, "lifetime_ps": 260, "percent_of_heat": 2.4}, {"branch": 1, "at": "q = (1/9, 1/5, 0)", "equivalent_wavevectors": 4, "frequency_cm-1": 16, "speed_km_per_s": 2.5, "lifetime_ps": 610, "percent_of_heat": 2.2}, {"branch": 1, "at": "q = (0, 1/5, 1/9)", "equivalent_wavevectors": 4, "frequency_cm-1": 16, "speed_km_per_s": 2.5, "lifetime_ps": 540, "percent_of_heat": 1.9}, {"branch": 3, "at": "q = (1/9, 0, −1/9)", "equivalent_wavevectors": 2, "frequency_cm-1": 24, "speed_km_per_s": 3.9, "lifetime_ps": 340, "percent_of_heat": 1.7}], "heat_capacity_weighted_anharmonic_linewidth_percent_of_frequency": 0.44, "cubic_forces_at_classical_thermal_displacements_percent_of_harmonic": 18, "four_phonon_percent_of_heat_carrying_phonons_scattering": 14, "tunnelling_percent_of_conductivity": 1}, "structure": {"cell": {"a": 7.675, "b": 13.308, "c": 7.675, "beta": 109.31}, "sites": [["In", "4a", 0, 0.0856, 0], ["Al", "4a", 0.0003, 0.253, 0.5006], ["Al", "4a", 0.0006, 0.4171, 1.0001], ["Sb", "4a", 0.1111, 0.4177, 0.3686], ["Sb", "4a", 0.1311, 0.2583, 0.8701], ["Sb", "4a", 0.1344, 0.0909, 0.3869]], "relaxed_in": "r²SCAN+rVV10", "starting_structure": "a calculated one from the Alexandria database"}, "ground_state": {"method": "r²SCAN+rVV10", "program": "dft", "energy_above_hull_meV_per_atom": 1, "magnetic_order": "none"}, "notes_on_the_results": {"notes": ["The direction of the lowest principal value lies along b.", "The conductivity would be 18% higher without four-phonon scattering, and unchanged in the relaxation-time approximation.", "Our own correction for the longest sound waves, which phono3py's mesh samples poorly, gives 15% of the conductivity.", "By the fitted force constants, the lowest optical mode at Γ is 42 cm⁻¹, moving the atoms mostly along a, with 59% of its kinetic energy on Sb (31% on Sb1 and 15% on Sb2) and 36% on In; and the lowest mode of the waves that double the cell, at q = (0, 0, 1/2), is 36 cm⁻¹, with 63% of its kinetic energy on Sb (24% on Sb3 and 21% on Sb2) and 30% on In. Under 40 cm⁻¹ the fit can be off by tens of cm⁻¹, and can hide a weak instability.", "A separate calculation of its harmonic spectrum, by frozen waves, found no imaginary mode at its own wavevectors."]}, "run_times": {"this_property": ["Drawing of randomly displaced supercells: 1 s on 4 vCPUs (Intel Xeon).", "r²SCAN+rVV10 single point, 146 runs: from 8 s (36 atoms, 2×2×2 k-mesh) to 37 s (60 atoms, 2×2×2 k-mesh) on 16 vCPUs, summing to 40 min.", "r²SCAN DFPT permittivity and Born charges with their ground state (12 atoms, 4×4×4 k-mesh, 6×6×6 k-mesh for the density and further k-points of its own for the field's response): 3.2 min on 16 vCPUs (AMD EPYC).", "phono3py and FourPhonon, phonon Boltzmann transport with three-phonon scattering and randomly sampled four-phonon processes, after a fit of force constants to given forces (12 atoms, 810 three-phonon q-points): 7.2 min on 16 vCPUs (Intel Xeon).", "Together these used 13 vCPU-hours."]}}